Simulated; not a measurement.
{"formula": "IrSi3P3", "space_group": "P2_1", "property": "band gap", "method": {"name": "HSE06, without phonons or spin–orbit coupling, but for the values that name the coupling", "program": "dft", "known_error": "In our tests on nine compounds of Pd, Pt or Ir without moments, none an oxide, fluoride or chloride, HSE06 missed the measured gap by 0.3 eV on average, either way."}, "notes": ["In our tests on eight semiconductors of Ru or Ir, HSE06's gaps were 0.3 eV wider than measured on average, and r²SCAN's were the nearer in six.", "HSE06's band edges were sought on its k-mesh, at points where the ground state's bands lie at or near their edges, and where its own levels pointed to a narrower gap. So a place that symmetry doesn't fix is usually taken from those bands, and is only rough.", "The change that spin–orbit coupling makes to the gap is from HSE06 made self-consistent with it.", "Coordinates of k are in the reciprocal axes of the conventional cell."], "caution": "The crystal's structure or ground state is in some doubt; see the notes after the results.", "structure": {"cell": {"a": 6.078, "b": 5.884, "c": 13.041, "beta": 90.04}, "sites": [["Ir", "2a", 0.0154, 0, 0.12], ["Ir", "2a", 0.4861, 0.9276, 0.6205], ["Si", "2a", 0.0295, 0.8787, 0.8272], ["Si", "2a", 0.1245, 0.8687, 0.5724], ["Si", "2a", 0.13, 0.8931, 0.2852], ["Si", "2a", 0.34, 0.4292, 0.8185], ["Si", "2a", 0.4161, 0.3021, 0.5489], ["Si", "2a", 0.438, 0.4614, 0.0707], ["P", "2a", 0.0596, 0.4788, 0.5705], ["P", "2a", 0.0955, 0.6177, 0.0523], ["P", "2a", 0.1445, 0.5071, 0.3191], ["P", "2a", 0.3681, 0.0424, 0.7883], ["P", "2a", 0.3866, 0.0744, 0.0729], ["P", "2a", 0.4718, 0.0408, 0.3254]], "relaxed_in": "r²SCAN", "starting_structure": "a guess, made by putting other elements into another crystal's structure, and relaxing or resizing it with learned potentials"}, "values": {"band_gap_eV": 2.03, "gap_type": "indirect", "valence_top_at": "near k = (0.01, 0.46, 0.12)", "conduction_bottom_at": "near k = (0.42, 0.48, −0.06)", "least_direct_gap_eV": 2.26, "least_direct_gap_at": "near k = (0.33, 0.43, 0.1)", "band_gap_with_spin_orbit_eV": 1.98, "least_direct_gap_with_spin_orbit_eV": 2.2}, "measured": ["Measured on IrSi3P3 (Cm): smallest direct gap 1.8 eV (powder, diffuse reflectance)."], "ground_state": {"method": "r²SCAN", "program": "dft", "energy_above_hull_meV_per_atom": 31, "band_gap_eV": 1.65, "band_gap_with_spin_orbit_eV": 1.6, "magnetic_order": "none"}, "notes_on_the_results": {"notes": ["The remaining notes are on the crystal's structure and ground state.", "The crystal lies 31 meV per atom above another structure of this formula, one from our own calculations in space group Cm."]}, "run_times": {"this_property": ["HSE06 single point with band energies, 2 runs (28 atoms): 40 s (8 k-points, bands at 3 k-points) and 1.8 min (24 k-points, bands at 11 k-points) on 16 vCPUs (AMD EPYC).", "HSE06+SOC single point with band energies (28 atoms, 8 k-points, bands at 3 k-points): 3.6 min on 32 vCPUs (AMD EPYC).", "Together these used 2.6 vCPU-hours."]}}